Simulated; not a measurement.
{"formula": "Ta6NiRh5", "space_group": "Immm", "property": "optical response and colour of a metal", "method": {"name": "r²SCAN", "program": "dft", "known_error": "In our tests on 21 metals, its reflectance near 633 nm missed the measured one by 4 percentage points in the median, but by 19 to 28 in copper, TiN and AuAl₂, and in an earlier test by 38 in VN."}, "notes": ["The spectrum is that of independent particles, without local fields or spin–orbit coupling. The free electrons' damping isn't calculated, but taken as 0.1 eV. The transitions between bands are smeared by 0.1 eV, and their lifetimes, which would smooth peaks and dips, are left out.", "A reflectance is a flat surface's at normal incidence, and the colour is that of its mirror reflection in daylight. They and ε are means over polarisations. The film is free-standing and has that mean ε, and the sunlight is AM1.5G. The sphere is far smaller than the wavelength, and a value for a range is a mean over photon energy. The dip is the lowest clear local minimum from 390 to 750 nm, and its place is only rough.", "The lowest plasmon is taken as the first energy at which ε₁ rises through zero with an ε₂ under 2, or under 5 if that zero is sharp. The strongest peak of energy loss can lie far higher. Over 8 eV ε₁ often grazes zero, so the plasmon can be many eV wide, and another zero could have counted. Its energy hasn't been tested against measurement."], "values": {"unscreened_plasma_energy_of_free_electrons_eV": 6.18, "least_unscreened_plasma_energy_over_polarisations_eV": 5.92, "polarisation_of_plasmon_and_onset": "none, as they are those of the mean ε", "lowest_plasmon_eV": 14.57, "interband_onset_eV": null, "reflectance_percent": {"450 nm": 56, "550 nm": 60, "633 nm": 56, "650 nm": 56}, "permittivity_at_633_nm": {"ε1": 1.9, "ε2": 27}, "dip_in_reflectance": {"wavelength_nm": 690, "reflectance_percent": 55}, "interband_ε2": {"0.5 eV": 53, "0.75 eV": 34, "1 eV": 27, "1.25 eV": 24, "1.5 eV": 22, "2 eV": 27, "3 eV": 17, "5 eV": 13}, "colour_CIELAB": {"L*": 81, "a*": -4, "b*": 2, "C*": 4}, "sunlight_absorbed_by_an_opaque_piece_percent": 35, "daylight_through_a_10_nm_film_percent": 15, "width_of_hyperbolic_range_eV": 0.0, "absorption_of_a_small_sphere_in_water_um2_per_um3": {"400 to 700 nm": 12, "700 to 1350 nm": 5.3}, "mean_interband_ε2_from_800_to_2500_nm": 30}, "structure": {"cell": {"a": 4, "b": 7.678, "c": 11.998}, "sites": [["Ta", "4g", 0, 0.2465, 0], ["Ta", "8l", 0, 0.2516, 0.3345], ["Ni", "2b", 0, 0.5, 0.5], ["Rh", "2c", 0.5, 0.5, 0], ["Rh", "4i", 0, 0, 0.163], ["Rh", "4j", 0.5, 0, 0.3326]], "relaxed_in": "r²SCAN", "starting_structure": "a calculated one from the Alexandria database"}, "ground_state": {"method": "r²SCAN", "program": "dft", "energy_above_hull_meV_per_atom": 45, "magnetic_order": "none"}, "notes_on_the_results": {"notes": ["The free electrons' plasma energy is 6.18 eV (6.3 along a, 6.3 along b and 5.9 along c). The mean ε₁ first rises through zero at 1.66 eV, but with an ε₂ of 24 that is too damped to count as a plasmon. The lowest zero that is sharp, or has little loss, is the plasmon at 14.57 eV.", "Up to 8 eV, the mean ε₂ of the transitions between bands has a local peak of 28 at 2.1 eV. It is already over 1 at 0.3 eV, the lowest energy that is looked at, so no onset is given. A clear window, in which it stays under 1 just above the plasmon, is looked for only where the plasmon lies under 5 eV.", "At 633 nm, by axis, ε is 0.94 + 33i along a, 4.3 + 16i along b and 0.44 + 33i along c. Depending on the polarisation, it reflects 61% along a, 46% along b and 61% along c, a contrast of 15 points.", "The absorption of a small sphere of it in water has no strong, clear peak between 0.5 and 5 eV, but rises to 43 μm² per μm³ by 5 eV. The sphere's plasmon needs ε₁ near −3.5 and a small ε₂.", "From 1.99 eV to 5.01 eV, ε₁ is negative for one polarisation and positive for another, and that is the widest of several such stretches. But to count as hyperbolic it has to be larger in size than ε₂ in both, and no such range is 0.05 eV wide. Within that stretch it comes nearest at 4.19 eV, where ε is −2.9 + 13i along a, 3.3 + 12i along b and −3.3 + 13i along c."]}, "run_times": {"this_property": ["r²SCAN single point with independent-particle optics (12 atoms, 324 k-points, 162-point k-mesh for the optics, 210 bands, k·p interpolation between the k-points): 3.4 min on 4 vCPUs (AMD EPYC)."]}}